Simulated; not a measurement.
{"title": "SiH₄(g) → SiH₃* + H*, at the two atoms of one dimer (bare Ge and bare Ga) on Ge(001)-2×1", "sort": "dissociative adsorption", "process": "epitaxy on Ge from the vapour, or its doping, pretreatment or contamination", "equation": "SiH₄(g) → SiH₃* + H*", "surface": "Ge(001)-2×1: rows of dimers, eight to a cell. It is clean. The site is the two atoms of one dimer (Ge and Ga), which are bare. In the equation, * marks a group on the surface.", "molecules": ["silane"], "series": [{"series": "dissociative adsorption, as the site's atoms change (reaction: SiH₄(g) → SiH₃* + H*; crystal: Ge; face: (001)-2×1; cover of the other sites: none; site: the two atoms of one dimer)", "what_changes": "the site's atoms", "here": "at the two atoms of one dimer (bare Ge and bare Ga)"}, {"series": "dissociative adsorption, as the reaction changes (crystal: Ge; face: (001)-2×1; cover of the other sites: none; at the two atoms of one dimer (bare Ge and bare Ga))", "what_changes": "the reaction", "here": "SiH₄(g) → SiH₃* + H*"}], "method": {"slab": "The slab has 7 atomic layers, and was built at the bulk's r²SCAN+rVV10 lattice constants. Its lowest two layers are held, as is the underside's ending of H. The top's reconstruction and cover were chosen, and weren't tested against others. For this record DFT relaxed all but the 64 held atoms of the slab's 144 (GaGe₁₁₁H₃₂), in a periodic cell of 16.00 by 16.00 Å at 90° (2.56 nm²) that is 25 Å high.", "dft": "Plane-wave PAW DFT in our DFT code, with a cutoff of 510 eV (around which the plane waves fade out), the single k-point (0.25, 0.25), Gaussian smearing of 0.02 eV and a dipole correction. Each gas is one molecule in a box, at the same cutoff. Structures were converged on r²SCAN+rVV10's own forces, to 0.03 eV/Å unless a doubt says otherwise, by our optimiser, in which a learned potential only chooses the next point. Each energy is then a single point with a search for lower electronic states, magnetic ones included. The values in HSE06-D3(BJ), rev-vdW-DF2 and RPBE are such single points on r²SCAN+rVV10's structures, and not those methods' own minima or saddles. RPBE has no dispersion term, so can put a state that dispersion binds, as it does a large adsorbed molecule, far too high.", "search": "Paths were searched with the potential PET-MAD (PET-MAD-S 1.6, learned from r²SCAN without spin), with D3(BJ) added. From 2 choices of reacting atoms it relaxed 336 poses with the bonds half made, tried to climb from 48 of them to saddles, and drove the bonds from 30 other starts, and found 37 paths, repeats included. The choices were of these sorts: SiH₃ goes to the Ge atom and H to the Ga atom; SiH₃ goes to the Ga atom and H to the Ge atom. Some of those tries were on this slab with its other bare atoms of group IV capped by H, since the potential can let them catch the fragments. A saddle from there was only a first guess on the bare slab. 4 of the lowest paths were then tried in DFT. The record gives one that runs downhill from the gas if there is one, and otherwise the lowest, preferring those without side reactions. Each saddle has a negative curvature in DFT, and was followed down on both sides. A lower path, or another reaction altogether, may exist. Any barrier between the gas and the path's start wasn't searched for in DFT.", "zero_point_terms": "They are harmonic, from the vibrations of 11 atoms at and around the reacting bonds, with all the others held. Each is for r²SCAN+rVV10's own states, and needn't suit a method whose value is between others.", "warnings": "The optimiser's points go through the program's interface for dynamics, which can warn of a trajectory's energy whenever the search jumps to an unrelated structure. A real change of electronic state at a given structure shows against its single point, and is then listed as a doubt."}, "known_errors": ["This sort of step missed our check against measurements. Against 3 measured activation energies of hydrides' and HCl's sticking on Si(001) and Ge(001), with zero-point terms added and the lowest of our mechanisms for each, r²SCAN+rVV10 was off by 0.33 eV on average (98% of their mean size), and too low in each. On the same structures the error was 0.26 eV (77%) in HSE06-D3(BJ), 0.21 eV (62%) in rev-vdW-DF2, 0.19 eV (57%) in RPBE. An apparent activation energy of sticking is only a rough measure of the saddle's energy from the gas.", "In 94 random steps of this kind, a second search with two to four times the tries found a path more than 0.1 eV lower, or one with no barrier, in 6, where barriers averaged 1.0 eV. Six slower ones hadn't ended, and neither search can find a mechanism that wasn't among its routes.", "On our structures, mostly of non-metals, VASP's single points repeated 133 of r²SCAN+rVV10's barriers to 0.008 eV on average (1% of their mean size), and 159 reaction energies to 0.012 eV (1%). A finer k-mesh moved such values by under 0.01 eV on average (under 1%), and by 0.17 eV at most.", "Energies are electronic ones, extrapolated to no smearing, with no zero-point, thermal or entropy terms and no spin–orbit coupling. They hold for this slab and coverage, and the slab's size wasn't varied for this case."], "reacting_bonds": {"site_and_mechanism": "SiH₃ goes to the Ge atom and H to the Ga atom", "bonds_to_form": ["Si145–Ge11", "H146–Ga12"], "bonds_to_break": ["Si145–H146"]}, "outcome": "One saddle was found on the path.", "values": [{"quantity": "barrier", "definition": "The energy of the saddle less that of the adsorbed complex. The path itself starts 0.04 eV above the latter, and no barrier between those two was calculated.", "eV": {"r²SCAN+rVV10": 0.71, "HSE06-D3(BJ)": 0.78, "rev-vdW-DF2": 0.8, "RPBE": 0.77}, "agreement": "The slab's 3 methods with dispersion span 0.09 eV, or 13% of r²SCAN+rVV10's value.", "zero_point_term_to_add_eV": {"r²SCAN+rVV10": -0.04}}, {"quantity": "saddle's energy from the gas", "definition": "The energy of the saddle less that of the reactants apart. It's negative where the saddle lies below the gas's level.", "eV": {"r²SCAN+rVV10": 0.39, "HSE06-D3(BJ)": 0.35, "rev-vdW-DF2": 0.55, "RPBE": 0.89}, "agreement": "The slab's 3 methods with dispersion agree on the sign, and span 0.20 eV, or 51% of r²SCAN+rVV10's value. RPBE, without dispersion, has the same sign as r²SCAN+rVV10.", "zero_point_term_to_add_eV": {"r²SCAN+rVV10": -0.01}}, {"quantity": "reverse barrier", "definition": "The energy of the saddle less that of the path's end.", "eV": {"r²SCAN+rVV10": 1.37, "HSE06-D3(BJ)": 1.42, "rev-vdW-DF2": 1.25, "RPBE": 1.25}, "agreement": "The slab's 3 methods with dispersion span 0.17 eV, or 12% of r²SCAN+rVV10's value.", "zero_point_term_to_add_eV": {"r²SCAN+rVV10": -0.02}}, {"quantity": "largest rise", "definition": "Each method's own largest rise from one state to a later one, between the reactants and the products, among the states that it calculated. In r²SCAN+rVV10 it's from the adsorbed complex to the saddle.", "eV": {"r²SCAN+rVV10": 0.71, "HSE06-D3(BJ)": 0.78, "rev-vdW-DF2": 0.8, "RPBE": 0.89}, "agreement": "The slab's 3 methods with dispersion span 0.09 eV, or 13% of r²SCAN+rVV10's value.", "zero_point_term_to_add_eV": {"r²SCAN+rVV10": -0.04}}, {"quantity": "adsorption energy", "definition": "The energy of the adsorbed complex less that of the reactants apart. It's negative where the gas binds, before it reacts. Only places near the reacting sites were searched.", "eV": {"r²SCAN+rVV10": -0.32, "HSE06-D3(BJ)": -0.43, "rev-vdW-DF2": -0.25, "RPBE": 0.12}, "agreement": "The slab's 3 methods with dispersion agree on the sign, and span 0.18 eV, or 56% of r²SCAN+rVV10's value. RPBE, without dispersion, has the opposite sign to r²SCAN+rVV10.", "zero_point_term_to_add_eV": {"r²SCAN+rVV10": 0.03}}, {"quantity": "reaction energy", "definition": "The energy of the path's end less that of the reactants apart. It's negative where the step releases energy. The product is the minimum in which this path ends, and may not be the lowest.", "eV": {"r²SCAN+rVV10": -0.98, "HSE06-D3(BJ)": -1.06, "rev-vdW-DF2": -0.71, "RPBE": -0.36}, "agreement": "The slab's 3 methods with dispersion agree on the sign, and span 0.35 eV, or 36% of r²SCAN+rVV10's value. RPBE, without dispersion, has the same sign as r²SCAN+rVV10.", "zero_point_term_to_add_eV": {"r²SCAN+rVV10": 0.01}}], "rate_constants": {"about": "log₁₀ of rates in s⁻¹ over one saddle at one site, by harmonic transition-state theory. Each takes its method's energies, and r²SCAN+rVV10's quantum vibrations of the atoms that the zero-point terms cover, with those under 50 cm⁻¹ raised to that. The spread is that of the methods with dispersion. It isn't the whole error, since tunnelling, other paths, anharmonic motion and the other atoms' entropy are left out. None is given where a barrier is too low for the theory, or from a molecule that the method binds by under 3kT. They haven't been checked against measurements, and aren't rates of growth or etching.", "tables": [{"of": "From the gas over the saddle. It's for a free site and an ideal gas at 1 Torr, and holds while adsorbed molecules mostly desorb again. None is given where they would mostly fill the site.", "rates": [{"celsius": 300, "log10_per_second": {"r²SCAN+rVV10": -0.6, "HSE06-D3(BJ)": -0.3, "rev-vdW-DF2": -2.0, "RPBE": -5.0}, "spread_in_decades": 1.7}, {"celsius": 400, "log10_per_second": {"r²SCAN+rVV10": 0.0, "HSE06-D3(BJ)": 0.2, "rev-vdW-DF2": -1.2, "RPBE": -3.8}, "spread_in_decades": 1.4}, {"celsius": 500, "log10_per_second": {"r²SCAN+rVV10": 0.4, "HSE06-D3(BJ)": 0.6, "rev-vdW-DF2": -0.6, "RPBE": -2.9}, "spread_in_decades": 1.2}]}, {"of": "From the adsorbed complex over the saddle. The molecule can desorb instead, so this doesn't rank gases by how readily they react.", "rates": [{"celsius": 300, "log10_per_second": {"r²SCAN+rVV10": 5.9, "HSE06-D3(BJ)": 5.3, "rev-vdW-DF2": 5.1, "RPBE": null}, "spread_in_decades": 0.8}, {"celsius": 400, "log10_per_second": {"r²SCAN+rVV10": 6.8, "HSE06-D3(BJ)": 6.3, "rev-vdW-DF2": 6.1, "RPBE": null}, "spread_in_decades": 0.7}, {"celsius": 500, "log10_per_second": {"r²SCAN+rVV10": 7.4, "HSE06-D3(BJ)": 7.0, "rev-vdW-DF2": 6.9, "RPBE": null}, "spread_in_decades": 0.5}]}, {"of": "Backwards from the path's end over the saddle.", "rates": [{"celsius": 300, "log10_per_second": {"r²SCAN+rVV10": 0.7, "HSE06-D3(BJ)": 0.2, "rev-vdW-DF2": 1.7, "RPBE": 1.7}, "spread_in_decades": 1.5}, {"celsius": 400, "log10_per_second": {"r²SCAN+rVV10": 2.5, "HSE06-D3(BJ)": 2.1, "rev-vdW-DF2": 3.3, "RPBE": 3.3}, "spread_in_decades": 1.2}, {"celsius": 500, "log10_per_second": {"r²SCAN+rVV10": 3.8, "HSE06-D3(BJ)": 3.4, "rev-vdW-DF2": 4.5, "RPBE": 4.5}, "spread_in_decades": 1.1}]}]}, "states": {"about": "All of these are r²SCAN+rVV10's, unless a key names another method. An atom's number is its place in the cell, and a bonded neighbour is any atom within about 1.3 times the sum of the covalent radii, which at a saddle can be a mere contact. Energies count from the surface before the step, with any arriving gas far away. An imaginary wavenumber is from DFT's curvature along a direction that the optimiser's model gave, so its size is a lower limit. Stiff vibrations are the harmonic ones above 1300 cm⁻¹, of the atoms around the reacting bonds alone. Bader's charges are left out where their basins were doubtful, and on a slab with covalent bonds between like atoms, where their signs can mislead. Löwdin's are on another scale, and are too positive by the electrons that their orbitals miss, as their mean shows. Atoms' moments are Hirshfeld's. A slab's gap and edges are those of the whole thin slab at its k-points, surface states and underside included, so they aren't the material's own. Those points omit Γ, so they can overstate even the slab's gap, and serve only to compare states. Where a molecule has no bound empty level, its LUMO is a state of its box. The dipole is the whole cell's, and is positive where its positive end is on top.", "in_order": [{"state": "the surface before the step", "is": "a minimum", "bonded_neighbours_Å": {"Ge11": "Ga12 2.46, Ge27 2.47, Ge23 2.47", "Ga12": "Ge28 2.43, Ge24 2.43, Ge11 2.46"}, "loewdin_charges_e": {"Ge11": -0.01, "Ga12": 0.13, "mean of all atoms": 0.03}, "moments_muB": {"cell": 1.0, "Ge11": 0.51}, "gap_eV": {"r²SCAN+rVV10": 0.59, "HSE06-D3(BJ)": 0.91}, "band_edges_from_the_vacuum_eV": {"r²SCAN+rVV10": {"highest_filled": -4.95, "lowest_empty": -4.36}, "HSE06-D3(BJ)": {"highest_filled": -5.02, "lowest_empty": -4.11}}, "dipole_e_Å": -0.05}, {"state": "the arriving gas", "is": "a molecule of SiH₄", "lengths_Å": {"Si145–H146": 1.48}, "stiff_vibrations_per_cm": [2237, 2242, 2243, 2244], "bonded_neighbours_Å": {"Si145": "H148 1.48, H147 1.48, H146 1.48, H149 1.48", "H146": "Si145 1.48"}, "loewdin_charges_e": {"Si145": 0.56, "H146": -0.08, "mean of all atoms": 0.05}, "homo_lumo_gap_eV": {"r²SCAN+rVV10": 8.81, "HSE06-D3(BJ)": 9.0}}, {"state": "the adsorbed complex", "is": "a minimum off the path, the lowest that was found with the gas whole, which may lie at another site", "energy_eV": -0.32, "lengths_Å": {"Si145–H146": 1.51, "H146–Ga12": 2.11, "Si145–Ga12": 3.27}, "stiff_vibrations_per_cm": [2024, 2226, 2242, 2259], "bonded_neighbours_Å": {"Ga12": "Ge28 2.44, Ge24 2.44, Ge11 2.47", "Si145": "H148 1.48, H147 1.48, H149 1.48, H146 1.51", "H146": "Si145 1.51"}, "loewdin_charges_e": {"Ga12": 0.08, "Si145": 0.62, "H146": -0.09, "mean of all atoms": 0.03}, "moments_muB": {"cell": 1.0, "Ge11": 0.52}, "gap_eV": {"r²SCAN+rVV10": 0.58, "HSE06-D3(BJ)": 0.92}, "dipole_e_Å": 0.13}, {"state": "the path's start", "is": "a minimum", "energy_eV": -0.28, "lengths_Å": {"Si145–Ge11": 3.91, "H146–Ga12": 2.1, "Si145–H146": 1.51}}, {"state": "the saddle", "is": "a saddle", "energy_eV": 0.39, "lengths_Å": {"Si145–Ge11": 2.76, "H146–Ga12": 1.66, "Si145–H146": 1.75}, "angles_deg": {"H146–Si145–Ge11": 87, "Si145–H146–Ga12": 110}, "imaginary_wavenumber_per_cm": 315, "stiff_vibrations_per_cm": [1614, 2074, 2156, 2234], "bonded_neighbours_Å": {"Ge11": "Ge23 2.44, Ge27 2.45, Ga12 2.51, Si145 2.76", "Ga12": "H146 1.66, Ge24 2.43, Ge28 2.44, Ge11 2.51, Si145 2.81", "Si145": "H148 1.48, H147 1.49, H149 1.50, H146 1.75, Ge11 2.76, Ga12 2.81", "H146": "Ga12 1.66, Si145 1.75"}, "loewdin_charges_e": {"Ge11": -0.03, "Ga12": 0.05, "Si145": 0.58, "H146": -0.07, "mean of all atoms": 0.03}, "moments_muB": {"cell": 1.0, "Ge11": 0.37}, "gap_eV": {"r²SCAN+rVV10": 0.46, "HSE06-D3(BJ)": 0.77}, "dipole_e_Å": -0.02}, {"state": "the path's end", "is": "a minimum", "energy_eV": -0.98, "lengths_Å": {"Si145–Ge11": 2.37, "H146–Ga12": 1.55, "Si145–H146": 4.34}, "stiff_vibrations_per_cm": [1931, 2178, 2200, 2212], "bonded_neighbours_Å": {"Ge11": "Si145 2.37, Ge23 2.45, Ge27 2.46, Ga12 2.50", "Ga12": "H146 1.55, Ge28 2.48, Ge24 2.49, Ge11 2.50", "Si145": "H148 1.49, H147 1.49, H149 1.49, Ge11 2.37", "H146": "Ga12 1.55"}, "loewdin_charges_e": {"Ge11": -0.07, "Ga12": 0.02, "Si145": 0.43, "H146": -0.08, "mean of all atoms": 0.03}, "moments_muB": {"cell": 1.0, "Ge7": 0.46}, "gap_eV": {"r²SCAN+rVV10": 0.52, "HSE06-D3(BJ)": 0.81}, "dipole_e_Å": -0.14}]}, "structures": {"about": "Positions in Å of the reacting groups and the atoms that hold them, with the vacuum along +z. The slab is periodic in its plane, so two bonded atoms may be printed a cell apart. The minima and saddles are r²SCAN+rVV10's.", "the path's start": "Ge11 8.55 8.00 15.34; Ga12 11.01 8.00 15.08; Ge23 8.07 5.90 14.14; Ge24 11.97 5.97 14.13; Ge27 8.07 10.10 14.14; Ge28 11.96 10.03 14.12; Si145 11.10 8.08 18.30; H146 11.86 8.05 16.99; H147 12.12 8.26 19.36; H148 10.17 9.23 18.26; H149 10.39 6.80 18.45", "the saddle": "Ge11 8.67 8.00 15.18; Ga12 11.18 8.00 15.21; Ge23 8.08 5.88 14.12; Ge24 11.93 5.96 14.10; Ge27 8.08 10.13 14.13; Ge28 11.92 10.04 14.10; Si145 9.85 7.83 17.67; H146 11.39 8.02 16.86; H147 10.71 7.09 18.64; H148 9.72 9.25 18.07; H149 8.54 7.11 17.85", "the path's end": "Ge11 8.69 8.04 15.41; Ga12 11.18 8.03 15.59; Ge23 8.07 6.08 14.08; Ge24 11.94 6.15 14.14; Ge27 8.11 10.06 14.14; Ge28 11.91 9.91 14.15; Si145 7.51 7.90 17.47; H146 11.82 7.99 17.01; H147 7.92 6.66 18.18; H148 7.80 9.08 18.33; H149 6.04 7.84 17.22"}, "run_times": ["relaxations with the learned potential PET-MAD and D3(BJ) (144 atoms): 150 s on 8 vCPUs (AMD EPYC).", "r²SCAN+rVV10 relaxation in our DFT code, with the learned potential PET-MAD choosing the steps (144 atoms): 513 s on 16 vCPUs (AMD EPYC).", "r²SCAN+rVV10 single point in our DFT code, with a search for lower electronic states, 10 runs (144 to 149 atoms): 372 to 635 s each on 16 vCPUs (AMD EPYC, Intel Xeon).", "a run of our DFT code that needed more memory, 11 runs (144 to 149 atoms): 325 to 912 s each on 16 vCPUs (AMD EPYC, Intel Xeon).", "r²SCAN+rVV10 relaxation in our DFT code, with the learned potential PET-MAD choosing the steps, 6 runs (144 to 149 atoms): 369 to 666 s each on 32 vCPUs (AMD EPYC).", "search for the step's paths with the learned potential PET-MAD and D3(BJ), 3 runs (149 to 163 atoms): 2,145 to 4,654 s each on 16 vCPUs (AMD EPYC).", "r²SCAN+rVV10 relaxation of a molecule in our DFT code, with the learned potential PET-MAD choosing the steps (5 atoms): 19 s on 8 vCPUs (AMD EPYC).", "r²SCAN+rVV10 single point of a molecule in our DFT code, with a search for lower electronic states (5 atoms): 20 s on 8 vCPUs (AMD EPYC).", "r²SCAN+rVV10 search for saddles and their ends in our DFT code, with the learned potential PET-MAD choosing the steps (149 atoms): 4,985 s on 32 vCPUs (Intel Xeon).", "rev-vdW-DF2 single point of a molecule in our DFT code, with a search for lower electronic states (5 atoms): 10 s on 8 vCPUs (AMD EPYC).", "RPBE single point of a molecule in our DFT code, with a search for lower electronic states (5 atoms): 6 s on 8 vCPUs (AMD EPYC).", "HSE06-D3(BJ) single point of a molecule in our DFT code, with a search for lower electronic states (5 atoms): 15 s on 8 vCPUs (AMD EPYC).", "rev-vdW-DF2 single point in our DFT code, with a search for lower electronic states (144 atoms): 382 s on 16 vCPUs (AMD EPYC).", "RPBE single point in our DFT code, with a search for lower electronic states (144 atoms): 308 s on 16 vCPUs (AMD EPYC).", "HSE06-D3(BJ) single point in our DFT code, with a search for lower electronic states (144 atoms): 40 s on one H100.", "rev-vdW-DF2 single points on 3 structures in our DFT code, with a search for lower electronic states (149 atoms): 1,126 s on 16 vCPUs (Intel Xeon).", "RPBE single points on 3 structures in our DFT code, with a search for lower electronic states (149 atoms): 628 s on 16 vCPUs (AMD EPYC).", "HSE06-D3(BJ) single points on 3 structures in our DFT code, with a search for lower electronic states (149 atoms): 121 s on one H100.", "r²SCAN+rVV10 force constants by finite differences in our DFT code, 4 runs (144 to 149 atoms): 1,102 to 3,497 s each on 32 vCPUs (AMD EPYC).", "r²SCAN+rVV10 force constants by finite differences in our DFT code (5 atoms): 48 s on 8 vCPUs (AMD EPYC)."]}